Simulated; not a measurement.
{"formula": "Pd12Ag5Au", "space_group": "C2/m", "property": "relaxed structure and formation energy", "method": {"name": "r²SCAN", "program": "dft", "known_error": "On alloys and other crystals with few anions or none in our tests, it missed measured formation enthalpies by 0.05 eV per atom and volumes by 1.5% on average. Its competing phases and elements may have used any of our builds. Put on one zero, their energies agreed within 0.13 meV per atom in nine of ten, but about one magnetic run in fifty ended in another state."}, "notes": ["A learned potential took the relaxation's first steps, and DFT finished it. No distortion of lower symmetry was looked for, except any that an order of spins or orbitals brings, so the crystal may be unstable against one.", "The values with spin–orbit coupling rest on a further run, with no atom moved. All the others leave it out.", "The hull is built from a list of measured and predicted phases of these elements, in the same method. Most of those were relaxed by a learned potential and then loosely by DFT, which in a few left the potential's cell as it was.", "In our tests the cohesive energies of 22 transition metals missed by 0.4 eV per atom on average, and a compound carries its elements' errors in proportion.", "The states at the Fermi level are averaged over about 0.1 eV.", "A label such as Pd1 counts that element's sites, in the structure's order.", "The formation energy is relative to fcc Pd (ferromagnetic in r²SCAN, unlike the real metal; the moments lower that metal by about 10 meV per Pd atom), fcc Ag and fcc Au.", "Our list of phases has no other structure of this formula, so none was compared."], "values": {"formation_energy_eV_per_atom": -0.038, "energy_above_hull_meV_per_atom": 19, "cohesive_energy_eV_per_atom": 3.76, "band_gap_eV": 0.0, "states_at_fermi_level_per_eV_per_atom": 0.98, "unenhanced_sommerfeld_coefficient_mJ_per_K2_per_mol_of_atoms": 2.31, "density_g_per_cm3": 11.86, "volume_Å3_per_atom": 15.67, "magnetic_order": "none", "formation_energy_with_spin_orbit_eV_per_atom": -0.04, "band_gap_with_spin_orbit_eV": 0.0, "states_at_fermi_level_with_spin_orbit_per_eV_per_atom": 0.99, "dimensions_of_bonding": 3, "is_polar": false, "nearest_neighbours_Å": {"Ag–Ag": 2.77, "Pd–Pd": 2.77, "Pd–Au": 2.79}, "neighbours": {"Pd1": "7 Pd (2 at 2.79, 4 at 2.81 and 1 at 2.82 Å), 3 Ag (1 at 2.79 and 2 at 2.83 Å) and 2 Au at 2.82 Å [cuboctahedron]", "Pd2 and Pd4": "7 Pd at 2.77 to 2.82 Å, 1 Au at 2.79 to 2.83 Å and 4 Ag at 2.79 to 2.83 Å [cuboctahedron]", "Pd3": "7 Pd at 2.77 to 2.82 Å and 5 Ag (1 at 2.80, 1 at 2.81 and 3 at 2.82 Å) [cuboctahedron]", "Ag1 and Ag2": "2 Ag at 2.77 to 2.78 Å and 10 Pd at 2.79 to 2.82 Å [cuboctahedron]", "Ag3": "1 Ag at 2.77 Å, 1 Au at 2.79 Å and 10 Pd at 2.80 to 2.83 Å [cuboctahedron]", "Au": "10 Pd (2 at 2.79, 4 at 2.82 and 4 at 2.83 Å) and 2 Ag at 2.79 Å [cuboctahedron]"}, "lowest_mixture_of_other_formulas": [{"formula": "PdAg", "space_group": "R-3m", "share_of_atoms": 0.444, "formation_energy_eV_per_atom": -0.076, "structure_is_from": "the Materials Project"}, {"formula": "Pd", "share_of_atoms": 0.333}, {"formula": "Pd2AgAu", "space_group": "Imma", "share_of_atoms": 0.222, "formation_energy_eV_per_atom": -0.104, "structure_is_by_analogy": true}], "energy_above_that_mixture_meV_per_atom": 19}, "structure": {"cell": {"a": 14.477, "b": 8.399, "c": 4.892, "beta": 108.53}, "sites": [["Pd", "4g", 0, 0.3322, 0], ["Pd", "4h", 0, 0.1676, 0.5], ["Pd", "8j", 0.1667, 0.1672, 0.3328], ["Pd", "8j", 0.167, 0.3321, 0.833], ["Ag", "2a", 0, 0, 0], ["Ag", "4i", 0.1665, 0, 0.8329], ["Ag", "4i", 0.3327, 0, 0.6671], ["Au", "2d", 0, 0.5, 0.5]], "relaxed_in": "r²SCAN", "before_relaxation": {"source": "a calculated one from the Alexandria database", "space_group": "C2/m", "cell": {"a": 14.614, "b": 8.507, "c": 4.942, "beta": 108.71}, "sites": [["Pd", "4g", 0, 0.3319, 0], ["Pd", "4h", 0, 0.1684, 0.5], ["Pd", "8j", 0.1667, 0.1679, 0.3327], ["Pd", "8j", 0.167, 0.3315, 0.8327], ["Ag", "2a", 0, 0, 0], ["Ag", "4i", 0.1664, 0, 0.8327], ["Ag", "4i", 0.3327, 0, 0.6674], ["Au", "2d", 0, 0.5, 0.5]]}}, "notes_on_the_results": {"notes": ["No lower state came from starting with parallel or opposed spins. The first, coarse run had moments, which died in the relaxation."]}, "run_times": {"relaxation_and_ground_state": ["The learned potential PET-MAD, first guess at the structure, which DFT may not use (18 atoms): 11 s on 4 vCPUs (AMD EPYC).", "r²SCAN single point (18 atoms, 36 k-points, spin-polarised): 66 s on 4 vCPUs (Intel Xeon).", "r²SCAN single point, 13 runs (18 atoms): from 17 s (135 k-points, light settings) to 83 s (135 k-points, spin-polarised, light settings) on 16 vCPUs, summing to 8.9 min.", "r²SCAN relaxation, 2 runs (18 atoms, 135 k-points, spin-polarised, 5 steps): 39 to 66 s each on 16 vCPUs.", "r²SCAN single point with band energies (18 atoms, 168 k-points, bands at 222 k-points): 62 s on 16 vCPUs (Intel Xeon).", "r²SCAN single point with density of states (18 atoms, 75 k-points, 600-point k-mesh for the density of states): 27 s on 16 vCPUs (Intel Xeon).", "r²SCAN+SOC single point with density of states (18 atoms, 75 k-points, 600-point k-mesh for the density of states): 2.3 min on 16 vCPUs (Intel Xeon).", "Together these used 3.9 vCPU-hours."]}}